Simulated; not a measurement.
{"guest": "N", "face": "Ti₅Si₃(0001)", "about": "N in place of Ti, from the face inwards. That bears on whether it gathers at the face of a growing film of Ti5Si3, or is buried in it. The face was cut from the crystal with a = 7.44, c = 5.10 Å, with Si and Ti outermost. In r²SCAN+rVV10 a thinner clean slab has a lower magnetic state, which isn't used.", "method": "Plane-wave PAW DFT in VASP 6.6.1, with its usual datasets at 450 eV. rev-vdW-DF2 made the structures, from the proposals of the learned potential PET-MAD. RPBE, BEEF-vdW and r²SCAN+rVV10 are single points on those, with all lengths scaled to each one's own lattice. The face is an ideal one, in a small cell with no other defect, and energies are electronic unless they say otherwise. The slab is Ti28Si18, 12.8 Å thick with its lowest 16 atoms held, in a cell of 0.48 nm² by 26.3 Å. Its k-mesh is 3×3 for structures and 5×5 for energies, which are extrapolated from a Gaussian smearing of 0.2 eV, and have a dipole correction. The slab's runs have no spin, and each state was tested for a magnet from one start in rev-vdW-DF2. Against rev-vdW-DF2's, lengths are +1.1% in RPBE, +0.2% in BEEF-vdW, +0.0% in r²SCAN+rVV10. The guest is counted from NH3 less 3/2 H2, in the gas, and the atom that it replaces from solid Ti, which needn't be in equilibrium with this compound.", "search": "One Ti atom was replaced in each of 4 of its planes, which belong to 2 unlike sublattices. Energies are compared within each. At each site, PET-MAD relaxed 32 starts up to 1.5 Å off the site, and DFT the lowest one or two that stayed within 2.4 Å of it and left the other atoms on theirs. Any structure in which whole planes of the film had slid was set aside, even if lower, since these values are for the unfaulted film. The guest may be lower between the atoms, on top of the face, or where a neighbour has filled the site, none of which is sought here, and nor is any barrier.", "known_errors": ["Our check against measurements, mostly quoted ones, had only lone atoms in pure metals, with no halogen and only two on a lattice site. It added the interstitials' zero-point energies. For the deepest H's energy against the enthalpy of solution in the bulk, in 14 cases (H), rev-vdW-DF2 was off by a mean 0.11 eV (24% of their mean size), and by 21% in the changes between them, which met our mark. The first figure is 42% in RPBE, 52% in BEEF-vdW and 23% in r²SCAN+rVV10. For the face's state against the deepest, beside the enthalpy of segregation, in 15 cases (C, S, Si and H), rev-vdW-DF2 was off by a mean 0.29 eV (23% of their mean size), and by 56% in the changes between them, which missed our mark. The first figure is 25% in RPBE, 25% in BEEF-vdW and 30% in r²SCAN+rVV10. Those on a lattice site were off by 0.70 eV (50%) and 0.75 eV (79%), against measurements that we had marked beforehand as weak.", "In random samples, the differences between a case's states and tops moved by a mean 0.01 eV (1% of their mean size) and at most 0.10 eV, in 174 cases, with two more k-points each way in rev-vdW-DF2. Lone atoms' formation energies then moved by a mean 0.01 eV (1% of their mean size) and at most 0.14 eV, in 171 cases. The Bader charges' grid wasn't tested.", "Our DFT code, a second code with its own datasets, differed on the energies between states and tops by a mean 0.02 eV (1% of their mean size) and at most 0.14 eV, in 122 cases, and in r²SCAN+rVV10 by a mean 0.02 eV (1% of their mean size) and at most 0.15 eV, in 122 cases. It didn't repeat the formation energies.", "On lattice sites, a larger slab moved those differences in rev-vdW-DF2 by a mean 0.11 eV (13% of their mean size) and at most 0.53 eV, in 18 cases, and the formation energies by a mean 0.09 eV (5% of their mean size) and at most 0.59 eV, in 20 cases.", "Between the atoms, a larger slab moved those differences in rev-vdW-DF2 by a mean 0.08 eV (4% of their mean size) and at most 0.37 eV, in 9 cases, and the formation energies by a mean 0.05 eV (4% of their mean size) and at most 0.20 eV, in 9 cases.", "With three times the starts, on the same potential, 1 of 119 states and 1 of 15 tops were new or over 0.05 eV lower."], "sites": [{"site_under_the_outermost_atoms_Å": 0.2, "sublattice": "A", "the_guest_lies": "beside or over the vacancy, rather than in it", "formation_energy_eV": {"rev-vdW-DF2": -1.06, "RPBE": -0.35, "BEEF-vdW": -0.69, "r²SCAN+rVV10": -0.89, "range": "0.71 eV, 95% of their mean size", "signs": "agree"}, "energy_over_that_at_5.1_Å_eV": {"rev-vdW-DF2": -1.72, "RPBE": -1.62, "BEEF-vdW": -1.79, "r²SCAN+rVV10": -1.8, "range": "0.18 eV, 10% of their mean size", "signs": "agree"}, "in_rev-vdW-DF2": {"move_off_the_site_Å": 2.31, "height_over_the_clean_face's_outermost_atoms_Å": -1.46, "nearest_neighbours_Å": {"Ti": [2.02, 2.02, 2.08, 2.08, 2.11]}, "bader_charge_e": -1.6, "largest_move_of_a_film_atom_Å": 0.39, "it_and_its_neighbours_Å": "N 0.00 0.00 -1.46; Ti -0.69 -1.49 -0.27; Ti -0.69 1.49 -0.27; Ti 0.90 -1.50 -2.58; Ti 0.90 1.50 -2.58; Ti -1.78 0.00 -2.59"}}, {"site_under_the_outermost_atoms_Å": 1.1, "sublattice": "B", "the_guest_lies": "beside or over the vacancy, rather than in it", "formation_energy_eV": {"rev-vdW-DF2": 2.31, "RPBE": 2.68, "BEEF-vdW": 2.51, "r²SCAN+rVV10": 2.6, "range": "0.37 eV, 15% of their mean size", "signs": "agree"}, "energy_over_that_at_3.8_Å_eV": {"rev-vdW-DF2": -0.93, "RPBE": -1.07, "BEEF-vdW": -1.07, "r²SCAN+rVV10": -1.04, "range": "0.14 eV, 14% of their mean size", "signs": "agree"}, "in_rev-vdW-DF2": {"move_off_the_site_Å": 2.17, "height_over_the_clean_face's_outermost_atoms_Å": 0.63, "nearest_neighbours_Å": {"Si": [1.83], "Ti": [1.9, 1.91]}, "bader_charge_e": -1.65, "largest_move_of_a_film_atom_Å": 1.03, "it_and_its_neighbours_Å": "N 0.00 0.00 0.63; Si -1.70 0.01 -0.07; Ti 0.30 -1.70 -0.16; Ti 0.29 1.66 -0.28"}}, {"site_under_the_outermost_atoms_Å": 3.8, "sublattice": "B", "the_guest_lies": "beside or over the vacancy, rather than in it", "formation_energy_eV": {"rev-vdW-DF2": 3.25, "RPBE": 3.75, "BEEF-vdW": 3.58, "r²SCAN+rVV10": 3.64, "range": "0.50 eV, 14% of their mean size", "signs": "agree"}, "in_rev-vdW-DF2": {"move_off_the_site_Å": 1.35, "height_over_the_clean_face's_outermost_atoms_Å": -4.48, "nearest_neighbours_Å": {"Si": [1.8], "Ti": [2.01, 2.03, 2.14]}, "bader_charge_e": -1.73, "largest_move_of_a_film_atom_Å": 0.41, "it_and_its_neighbours_Å": "N 0.00 0.00 -4.48; Si -0.14 1.58 -5.32; Ti -0.87 -0.72 -6.14; Ti 1.89 -0.17 -5.21; Ti 0.72 1.21 -2.86"}}, {"site_under_the_outermost_atoms_Å": 5.1, "sublattice": "A", "the_guest_lies": "beside or over the vacancy, rather than in it", "formation_energy_eV": {"rev-vdW-DF2": 0.66, "RPBE": 1.28, "BEEF-vdW": 1.1, "r²SCAN+rVV10": 0.91, "range": "0.62 eV, 63% of their mean size", "signs": "agree"}, "in_rev-vdW-DF2": {"move_off_the_site_Å": 2.4, "height_over_the_clean_face's_outermost_atoms_Å": -3.75, "nearest_neighbours_Å": {"Ti": [2.06, 2.07, 2.07, 2.12, 2.12]}, "bader_charge_e": -1.59, "largest_move_of_a_film_atom_Å": 0.15, "it_and_its_neighbours_Å": "N 0.00 0.00 -3.75; Ti -1.70 0.00 -2.59; Ti 0.96 1.47 -2.65; Ti 0.96 -1.47 -2.65; Ti -0.75 -1.49 -5.06; Ti -0.75 1.49 -5.06"}}], "doubts": ["Some of these results are doubtful; see the notes after them."], "notes_on_the_results": {"doubts": ["The state at 1.1 Å wasn't fully relaxed, and has a force of 0.05 eV/Å.", "The state at 1.1 Å has a whole plane of the film shifted sideways by 0.3 Å, so its energy may depend on the slab's size."]}, "run_times": ["rev-vdW-DF2 single points on a crystal at several volumes in VASP, 2 runs (2 to 16 atoms): 539 to 1,258 s each on 16 vCPUs (AMD EPYC, Intel Xeon).", "RPBE single points on a crystal at several volumes in VASP, 2 runs (2 to 16 atoms): 63 to 595 s each on 16 vCPUs (AMD EPYC).", "BEEF-vdW single points on a crystal at several volumes in VASP, 2 runs (2 to 16 atoms): 542 to 1,285 s each on 16 vCPUs (AMD EPYC, Intel Xeon).", "r²SCAN+rVV10 single points on a crystal at several volumes in VASP, 2 runs (2 to 16 atoms): 160 to 1,272 s each on 16 vCPUs (AMD EPYC, Intel Xeon).", "a search with the learned potential PET-MAD, 5 runs (46 atoms): 36 to 96 s each on 16 vCPUs (AMD EPYC, Intel Xeon).", "rev-vdW-DF2 relaxation of a slab in VASP, with the learned potential PET-MAD choosing the steps, 8 runs (46 atoms): 414 to 1,259 s each on 16 vCPUs (AMD EPYC, Intel Xeon).", "rev-vdW-DF2 single point on a slab in VASP, with Bader's charges by critic2, 5 runs (46 atoms): 450 to 1,152 s each on 16 vCPUs (AMD EPYC, Intel Xeon).", "RPBE, BEEF-vdW and r²SCAN+rVV10 single points on a slab in VASP, 5 runs (46 atoms): 3,163 to 4,829 s each on 16 vCPUs (AMD EPYC, Intel Xeon).", "rev-vdW-DF2 test for spin in VASP, 5 runs (46 atoms): 1,416 to 6,282 s each on 16 vCPUs (AMD EPYC, Intel Xeon).", "rev-vdW-DF2 relaxation of a molecule, and its single points in four functionals, in VASP, 2 runs (2 to 4 atoms): 132 to 197 s each on 16 vCPUs (AMD EPYC, Intel Xeon)."]}